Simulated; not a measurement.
{"formula": "LiZnPO4·H2O", "space_group": "Pna2_1", "property": "dielectric response", "method": {"name": "r²SCAN perturbation theory, at 0 K", "program": "dft"}, "notes": ["Harmonic stretches of bonds to H lie several per cent above the real ones.", "Any group that turns in the real crystal, and would add to the static permittivity, is held here in one orientation.", "The indices and the reflectance, at normal incidence, hold well below the gap and above the vibrations, and the polarisability is by Clausius and Mossotti's relation. A single permittivity is a mean over directions, and the single index and the reflectance follow from the mean electronic permittivity. The principal indices are listed lowest first, and the birefringence is their spread.", "Tensors have x along a and y in the plane of a and b, and a Born tensor is that of the atom at its site's listed position, with a row for each direction of the field. An element's sites are numbered in the structure's order.", "The listed frequencies are harmonic, at Γ and transverse, with each degenerate set given once. Stability away from Γ wasn't calculated.", "The static permittivity is for a cell that keeps its shape, so it leaves out any part from a piezoelectric strain.", "The remaining notes are on the crystal's structure and ground state.", "The gap in r²SCAN is typically 20 to 30% too narrow, by our tests."], "values": {"static_permittivity": 5.37, "electronic_permittivity": 2.46, "ionic_permittivity": 2.91, "refractive_index": 1.57, "principal_refractive_indices": [1.556, 1.562, 1.584], "birefringence": 0.028, "reflectance_below_the_gap": 0.049, "electronic_polarisability_Å3_per_formula_unit": 8.33, "static_permittivity_tensor": [[5.22, 0, 0], [0, 5.06, 0], [0, 0, 5.83]], "electronic_permittivity_tensor": [[2.44, 0, 0], [0, 2.42, 0], [0, 0, 2.51]], "born_charges_e": [{"site": "Li", "mean": 1.04, "tensor": [[1.0, -0.1, 0.01], [-0.11, 1.04, -0.04], [-0.08, 0.01, 1.09]]}, {"site": "Zn", "mean": 2.08, "tensor": [[2.13, -0.17, -0.01], [-0.12, 1.98, 0.17], [0, -0.18, 2.12]]}, {"site": "H1", "mean": 0.52, "tensor": [[0.38, 0.04, 0.01], [0.02, 0.57, 0.11], [0, 0.13, 0.6]]}, {"site": "H2", "mean": 0.51, "tensor": [[0.39, -0.07, 0.03], [-0.07, 0.58, -0.18], [0.03, -0.18, 0.55]]}, {"site": "P", "mean": 3.39, "tensor": [[3.57, -0.06, -0.06], [0.38, 3.19, -0.43], [0.19, 0.37, 3.4]]}, {"site": "O1", "mean": -0.96, "tensor": [[-0.86, -0.05, -0.05], [-0.03, -1.04, -0.1], [-0.01, -0.05, -0.98]]}, {"site": "O2", "mean": -1.62, "tensor": [[-2.36, 0.42, -0.19], [0.22, -1.27, 0.25], [-0.18, 0.1, -1.22]]}, {"site": "O3", "mean": -1.64, "tensor": [[-1.07, 0.04, -0.07], [-0.02, -2.06, -0.42], [-0.11, -0.6, -1.78]]}, {"site": "O4", "mean": -1.64, "tensor": [[-1.14, -0.13, -0.07], [-0.19, -1.33, 0.41], [-0.14, 0.26, -2.44]]}, {"site": "O5", "mean": -1.68, "tensor": [[-2.03, 0.8, -0.33], [0.92, -1.66, 0.22], [-0.2, 0.08, -1.35]]}], "infrared_active_frequencies_cm-1": [44, 53, 79, 86, 99, 103, 106, 113, 115, 121, 131, 132, 134, 157, 169, 173, 181, 182, 194, 217, 225, 226, 229, 233, 234, 254, 268, 276, 289, 297, 299, 360, 361, 370, 378, 379, 389, 398, 407, 418, 427, 437, 455, 461, 469, 480, 486, 487, 513, 522, 531, 553, 557, 565, 606, 607, 613, 625, 627, 633, 660, 661, 664, 704, 780, 787, 970, 971, 973, 1001, 1007, 1023, 1035, 1040, 1040, 1046, 1116, 1131, 1652, 1663, 1664, 3579, 3618, 3620, 3646, 3648, 3650], "permittivity_that_each_adds": [0.0, 0.02, 0.09, 0.0, 0.0, 0.09, 0.01, 0.0, 0.06, 0.05, 0.18, 0.0, 0.07, 0.06, 0.0, 0.07, 0.12, 0.01, 0.04, 0.0, 0.07, 0.01, 0.01, 0.21, 0.09, 0.02, 0.04, 0.03, 0.16, 0.02, 0.02, 0.01, 0.0, 0.01, 0.04, 0.09, 0.04, 0.02, 0.01, 0.01, 0.03, 0.14, 0.01, 0.03, 0.04, 0.06, 0.0, 0.02, 0.01, 0.01, 0.0, 0.01, 0.04, 0.0, 0.07, 0.02, 0.0, 0.04, 0.03, 0.0, 0.04, 0.02, 0.01, 0.04, 0.01, 0.03, 0.01, 0.01, 0.0, 0.08, 0.04, 0.02, 0.07, 0.03, 0.13, 0.0, 0.0, 0.0, 0.01, 0.0, 0.0, 0.0, 0.0, 0.0, 0.0, 0.01, 0.0], "other_optical_frequencies_cm-1": [79, 89, 109, 126, 136, 139, 186, 199, 227, 236, 263, 299, 351, 391, 414, 475, 494, 523, 581, 610, 627, 666, 716, 971, 1017, 1042, 1144, 1653, 3580, 3648], "highest_polar_longitudinal_frequency_cm-1": 3662}, "structure": {"cell": {"a": 10.789, "b": 7.946, "c": 4.978}, "sites": [["Li", "4a", 0.1906, 0.1881, 0], ["Zn", "4a", 0.1237, 0.3786, 0.4998], ["H", "4a", -0.0168, 1.0039, 0.6118], ["H", "4a", 0.025, 0.8228, 0.5804], ["P", "4a", 0.1636, 0.5942, 0.9964], ["O", "4a", 0.0221, 0.0904, 0.9874], ["O", "4a", 0.0436, 0.6866, 0.9199], ["O", "4a", 0.1613, 0.4142, 0.8773], ["O", "4a", 0.1788, 0.5794, 0.3039], ["O", "4a", 0.2263, 0.1917, 0.3777]], "relaxed_in": "r²SCAN", "starting_structure": "a calculated one from the Materials Project"}, "ground_state": {"method": "r²SCAN", "program": "dft", "energy_above_hull_meV_per_atom": 11, "magnetic_order": "none"}, "notes_on_the_results": {"notes": ["Of the 2.91 that the ions add to the mean permittivity, 0.21 comes from the vibration at 233 cm⁻¹ (kinetic energy 36% O, 28% Zn and 28% H). The lowest vibration that adds 0.1 or more is at 131 cm⁻¹ (80% O), and adds 0.18. The polar vibrations' mean frequency, weighted by what each adds and taken over inverse squares, is 201 cm⁻¹. That leaves out those under 79 cm⁻¹, which together add only 0.02.", "The lowest optical vibration's kinetic energy is 45% O, 32% Zn and 16% P, and the highest one's 93% H.", "The remaining notes are on the crystal's structure and ground state.", "Another structure of this formula, a measured one (COD 7028168) in space group Pca2_1, lies 5 meV per atom below the crystal."], "on_the_method": {"known_error": "In our tests against measurements, in r²SCAN, electronic permittivities of main-group and closed-shell compounds were typically 4% too high (65 crystals), and static ones under 20 were 4% off (85, mostly measured at room temperature), but no tested crystal was molecular or hydrogen-bonded."}}, "run_times": {"this_property": ["r²SCAN DFPT Γ-point phonons, permittivity and Born charges with their ground state (40 atoms, 45 k-points, further k-points of its own for the field's response): 7.8 min on 16 vCPUs (Intel Xeon)."]}}